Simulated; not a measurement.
{"formula": "YIr2Sn2", "space_group": "P4/nmm", "property": "plasma frequency and Fermi velocity", "method": {"name": "r²SCAN", "program": "The DFT code and BoltzTraP2 26.3.1", "known_error": "In our tests on 28 metals, its plasma frequencies missed the measured ones by 13% in the median and were mostly too high, most of all in the magnets Fe and FeSn, at 1.7 and 2.6 times the measured."}, "notes": ["BoltzTraP2 interpolated the bands from 252 irreducible k-points. The sums over the Fermi surface are at 300 K, without spin–orbit coupling. The plasma frequency is Drude's, unscreened. All electrons are taken to have one mean free path λ, which isn't calculated. Correlations that make electrons heavier are left out."], "structure": {"origin_choice": 2, "cell": {"a": 4.367, "c": 10.993}, "sites": [["Y", "2c", 0.25, 0.25, 0.2424], ["Ir", "2a", 0.75, 0.25, 0], ["Ir", "2c", 0.25, 0.25, 0.6364], ["Sn", "2b", 0.75, 0.25, 0.5], ["Sn", "2c", 0.25, 0.25, 0.8682]], "relaxed_in": "r²SCAN", "starting_structure": "a calculated one from the Alexandria database"}, "values": {"plasma_frequency_eV": 3.69, "rms_fermi_velocity_1e5_m_per_s": 4.6, "resistivity_times_mean_free_path_1e-16_ohm_m2": 18.2, "lowest_plasma_frequency_eV": 2.43, "highest_plasma_frequency_eV": 4.17, "resistivity_times_mean_free_path_along_best_axis_1e-16_ohm_m2": 14.4, "resistivity_times_mean_free_path_along_worst_axis_1e-16_ohm_m2": 37.6}, "ground_state": {"method": "r²SCAN", "program": "dft", "energy_above_hull_meV_per_atom": 84, "magnetic_order": "none"}, "notes_on_the_results": {"notes": ["The plasma frequency is 4.17 eV in the ab plane and 2.43 along c, with a root mean square of 3.69. On their own k-mesh, these sums have 0.51 states per eV and atom at the Fermi level.", "The resistivity times λ is 14.4 × 10⁻¹⁶ Ω m² in the ab plane and 37.6 along c, with a harmonic mean of 18.2."]}, "run_times": {"this_property": ["r²SCAN single point with band energies (10 atoms, 256 k-points, bands at 50 k-points): 37 s on 4 vCPUs (Intel Xeon).", "r²SCAN single point with band energies, 4 runs (10 atoms, 256 k-points): from 15 s (bands at 320 k-points) to 21 s (bands at 105 k-points) on 16 vCPUs, summing to 70 s.", "BoltzTraP2, band interpolation and Boltzmann transport, 3 runs (10 atoms, 7 bands): from 3 s (50 irreducible k-points) to 3 s (252 irreducible k-points) on 4 vCPUs (AMD EPYC), summing to 9 s.", "Together these used 22 vCPU-minutes."]}}